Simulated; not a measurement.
{"material": "amorphous SiO₂/largely crystalline HfO₂ with an oxide layer of 50% Pr and 50% Ti, at 3.6×10¹⁴ cations/cm²", "family": "thinner and thicker dipole layers between amorphous silica and largely crystalline hafnia", "design": {"dopant": "Pr", "codopant": "Ti", "share": 50, "cations": 4}, "added_cations_1e14_per_cm2": {"Pr": 1.81, "Ti": 1.81}, "method": "Learned potentials made this structure. NEP89 quenched the two films, and PET-MAD relaxed them, and then, with every mass set to 25 u, melted the middle of the stack at 5000 K, held it at 3200 K for 4.5 ps, cooled it to 1400 K in 9 ps and then to 100 K, and relaxed it. r²SCAN in our DFT code at 500 eV (PAW, Γ point, dipole correction) then relaxed it for up to 12 steps, towards 0.12 eV/Å. Atoms tagged 0 stayed where the potentials put them, and those tagged 2 moved as one body. The undoped stacks' and crystalline oxides' values were calculated beforehand in our DFT code, with the same PAW files. A threshold shift is the vacuum step of a blank, which is the same stack with a layer of HfO₂, less this stack's. The learned potential is poor for open 4f shells, so it melted La in place of Pr, and only the DFT relaxation tells the two apart. There Pr is trivalent, with its 4f electrons held in the core, so their levels are left out of the gap. The blank's layer has as many cations as this one. What HSE06 adds to the blank is taken from a blank with eight. No cell was tested for whether bonds still join the silica to the hafnia.", "check_against_measurements": "At this dose the method failed its check. With La, Al and Y, mean shifts from the blank were 0.165 V off, where predicting no shift gives 0.166, though the three came out in the measured order. From the stack with no layer, which wasn't the check's zero, they were 0.05 V off. The measured values were interpolated or scaled from other doses, and the other elements and quantities are unchecked at this one. No measured shift was compared for Pr. Measured with Ti alone, in other stacks: about +0.25 V for 1 nm of its oxide (Maeng et al., Applied Physics Letters 96, 082905, 2010).", "limits": "There is no silicon channel, gate metal or fixed charge, and the layer was put at the interface by hand. The potentials have no explicit long-range electrostatics. PET-MAD's energies favour large dipoles more than r²SCAN's do, so it probably exaggerates differences between layers. The slab's free faces can set its gap. The melt's height is fixed by an assumed volume for each oxide, which the added thickness mostly repeats.", "note": "This is one small glass. Its step scatters from glass to glass by 0.6 to 1.2 V, depending on the layer, so only the mean of many is a prediction. A state's shares are as our DFT code divides it among the atoms, and another division would give other shares.", "caution": "Some of these results are doubtful; see the notes after them.", "zero_of_the_shifts": "The blank only adds HfO₂ to HfO₂, which should shift nothing, yet its vacuum step lies 0.21 ± 0.05 V from that of the stack with no layer, for an unknown cause. So the zero of these shifts is unsure by about that much, and those from the blank were mostly more negative than the measured ones.", "threshold_shift_of_all_cells_V": {"mean": -0.266, "standard_error": 0.067, "cells": 128, "mean_from_the_stack_with_no_layer": -0.053}, "r2SCAN": {"vacuum_step_hafnia_less_silica_eV": -0.924, "slab_gap_eV": 2.811, "highest_filled_state_shares": {"Si": 0.0, "O": 0.93, "Hf": 0.07, "Pr": 0.0, "Ti": 0.0}, "lowest_empty_state_shares": {"Si": 0.01, "O": 0.22, "Hf": 0.04, "Pr": 0.02, "Ti": 0.71}, "threshold_shift_V": -1.016, "largest_force_left_eV_per_angstrom": 0.084, "dopants": {"Pr": {"effective_coordination_number": 6.52, "oxygen_bond_angstrom": 2.484, "share_of_its_oxygens_on_Si": 0.36, "share_of_its_oxygens_on_Hf": 0.79}, "Ti": {"effective_coordination_number": 4.05, "oxygen_bond_angstrom": 1.835, "share_of_its_oxygens_on_Si": 0.44, "share_of_its_oxygens_on_Hf": 0.56}}, "Si_O_Si_bridges": 42, "oxygens_on_one_Si": 12, "O_O_bonds": 0}, "structure_from_the_learned_potentials": {"cell_angstrom": [10.5, 10.5, 28.0], "elements": "Si O O Si O O O O O O O O O O Si O O O O Si O Si O Si O O O Si O O Si O Si Si O O O O O Si O O Si Si Si Si Si O O O O O O Si Si O O O Si Si Si Si O O O O O O Si Si O O O O O Hf O O Hf Hf O O O Hf Hf O Hf O Hf O O Hf O O O O O O O O O O Hf Hf O Hf O Hf Hf Hf O O Hf O O O O O O O O Hf O O O O O O Hf O O Hf O Hf Hf O Hf O Hf Hf Hf O O O Pr O O O Ti O O O Ti Pr O", "tags": "01100000110010110111111101010010011001101110101111100110110000110000011012222112121222122211122222122121112111112111221112112121122211112221212211111111111", "positions_angstrom": [[5.218, 5.362, 8.012], [4.04, 8.863, 15.055], [6.47, 2.873, 9.842], [4.324, 3.213, 6.123], [1.137, 1.319, 5.938], [6.629, 0.207, 6.141], [0.399, 10.289, 8.093], [4.559, 6.758, 7.453], [3.797, 3.218, 10.071], [6.059, 4.496, 11.779], [2.836, 3.386, 5.481], [2.194, 7.564, 6.668], [1.063, 8.56, 9.919], [7.838, 1.337, 8.258], [2.495, 2.481, 9.262], [0.74, 5.978, 9.614], [4.456, 1.588, 6.251], [9.001, 8.876, 9.833], [7.372, 7.247, 11.583], [10.176, 2.75, 10.653], [5.29, 5.312, 9.593], [3.928, 10.251, 9.253], [5.016, 1.782, 12.59], [4.962, 2.224, 14.218], [0.028, 6.51, 5.52], [2.119, 6.741, 14.307], [10.154, 7.907, 7.674], [0.989, 7.158, 10.741], [5.563, 3.87, 5.246], [4.366, 4.037, 7.545], [5.326, 3.888, 10.403], [4.326, 9.26, 6.3], [7.028, 4.199, 5.948], [9.789, 5.402, 9.12], [10.07, 7.23, 11.591], [3.38, 8.829, 8.665], [7.637, 2.713, 6.157], [4.31, 10.25, 10.825], [1.644, 0.33, 13.583], [1.472, 2.885, 6.217], [5.091, 6.751, 12.459], [5.715, 9.799, 13.008], [5.442, 0.374, 11.811], [0.607, 7.782, 6.35], [5.301, 9.763, 14.58], [0.201, 0.11, 6.471], [8.697, 7.492, 10.71], [7.566, 5.631, 13.585], [1.21, 2.443, 10.261], [4.672, 0.742, 14.911], [2.525, 5.19, 16.382], [1.792, 2.91, 7.809], [9.182, 0.542, 6.16], [6.528, 6.029, 12.359], [7.485, 1.589, 9.822], [9.522, 5.233, 7.57], [6.746, 0.552, 10.854], [2.87, 0.934, 9.023], [10.381, 8.952, 8.906], [7.81, 1.194, 6.656], [5.103, 0.162, 6.693], [3.623, 8.076, 7.239], [9.596, 3.996, 9.854], [8.988, 1.657, 10.47], [5.194, 0.178, 8.3], [0.514, 9.245, 5.636], [6.644, 5.122, 7.243], [0.252, 3.848, 5.744], [9.777, 5.136, 5.982], [5.601, 6.056, 16.027], [2.339, 7.008, 11.556], [8.309, 4.967, 5.261], [9.35, 8.374, 15.254], [5.33, 8.414, 20.929], [5.331, 5.696, 20.744], [1.833, 6.95, 22.326], [1.832, 5.696, 20.744], [5.242, 2.204, 17.225], [9.098, 0.73, 18.55], [5.328, 1.694, 22.318], [6.649, 9.569, 15.472], [3.578, 0.402, 22.682], [0.104, 1.865, 18.785], [7.079, 9.532, 21.215], [0.08, 4.287, 21.232], [1.827, 3.17, 20.936], [3.11, 7.232, 15.966], [7.076, 2.842, 22.752], [8.827, 1.695, 22.32], [8.83, 3.173, 20.939], [10.498, 10.48, 16.37], [8.638, 10.368, 15.458], [7.384, 4.215, 18.912], [7.079, 8.096, 22.748], [1.823, 0.446, 20.731], [8.834, 5.701, 20.75], [8.826, 0.448, 20.731], [1.832, 8.417, 20.928], [7.699, 7.145, 18.676], [0.077, 2.841, 22.753], [5.328, 0.444, 20.73], [3.435, 3.542, 19.025], [3.58, 4.284, 21.225], [10.409, 8.624, 17.284], [10.298, 5.201, 14.387], [3.732, 3.634, 17.036], [3.581, 8.098, 22.747], [2.026, 1.979, 19.07], [1.693, 4.541, 14.595], [7.104, 3.126, 17.245], [3.354, 0.477, 18.709], [4.892, 7.124, 17.105], [5.33, 6.948, 22.327], [2.77, 4.664, 12.927], [1.858, 8.512, 16.834], [9.187, 0.917, 13.837], [7.076, 0.4, 22.687], [3.583, 5.653, 22.699], [5.619, 4.608, 16.716], [8.374, 1.629, 16.519], [10.274, 2.928, 12.261], [3.581, 9.533, 21.211], [7.02, 6.82, 15.88], [2.276, 2.267, 17.073], [7.081, 5.653, 22.705], [7.258, 1.596, 18.8], [8.831, 8.419, 20.937], [10.405, 9.555, 19.049], [8.929, 5.466, 18.59], [5.33, 3.169, 20.933], [0.088, 5.654, 22.708], [1.826, 1.694, 22.319], [10.491, 4.528, 19.179], [5.312, 0.893, 18.745], [6.766, 8.25, 17.471], [5.861, 9.579, 18.551], [0.082, 9.535, 21.213], [0.075, 0.4, 22.688], [8.833, 6.952, 22.333], [8.963, 6.393, 15.273], [7.079, 4.287, 21.23], [8.39, 9.537, 17.44], [3.578, 2.842, 22.748], [0.085, 8.098, 22.746], [8.518, 3.411, 14.079], [4.564, 6.096, 14.82], [3.731, 3.08, 14.874], [9.902, 6.648, 17.104], [0.395, 1.512, 13.422], [8.578, 6.334, 9.598], [8.409, 4.535, 16.364], [6.424, 2.74, 14.672], [3.359, 6.339, 12.921], [2.326, 0.319, 15.808], [0.78, 2.687, 14.718]]}, "structure_after_r2SCAN": {"cell_angstrom": [10.5, 10.5, 28.0], "elements": "Si O O Si O O O O O O O O O O Si O O O O Si O Si O Si O O O Si O O Si O Si Si O O O O O Si O O Si Si Si Si Si O O O O O O Si Si O O O Si Si Si Si O O O O O O Si Si O O O O O Hf O O Hf Hf O O O Hf Hf O Hf O Hf O O Hf O O O O O O O O O O Hf Hf O Hf O Hf Hf Hf O O Hf O O O O O O O O Hf O O O O O O Hf O O Hf O Hf Hf O Hf O Hf Hf Hf O O O Pr O O O Ti O O O Ti Pr O", "tags": "01100000110010110111111101010010011001101110101111100110110000110000011012222112121222122211122222122121112111112111221112112121122211112221212211111111111", "positions_angstrom": [[5.218, 5.362, 8.012], [3.765, 8.679, 14.932], [6.39, 2.828, 9.758], [4.324, 3.213, 6.123], [1.137, 1.319, 5.938], [6.629, 0.207, 6.141], [0.399, 10.289, 8.093], [4.559, 6.758, 7.453], [3.732, 3.191, 10.065], [5.993, 4.382, 11.74], [2.836, 3.386, 5.481], [2.194, 7.564, 6.668], [1.06, 8.544, 9.916], [7.838, 1.337, 8.258], [2.438, 2.452, 9.265], [0.721, 5.956, 9.599], [4.456, 1.588, 6.251], [9.002, 8.853, 9.853], [7.376, 7.133, 11.622], [10.11, 2.73, 10.66], [5.26, 5.286, 9.591], [3.907, 10.256, 9.23], [4.881, 1.711, 12.622], [4.732, 2.08, 14.252], [0.028, 6.51, 5.52], [1.921, 6.504, 14.167], [10.154, 7.907, 7.674], [0.985, 7.132, 10.723], [5.563, 3.87, 5.246], [4.366, 4.037, 7.545], [5.264, 3.836, 10.358], [4.326, 9.26, 6.3], [7.028, 4.199, 5.948], [9.767, 5.385, 9.122], [10.073, 7.195, 11.584], [3.38, 8.829, 8.665], [7.637, 2.713, 6.157], [4.243, 10.244, 10.803], [1.426, 0.113, 13.498], [1.472, 2.885, 6.217], [5.053, 6.622, 12.476], [5.562, 9.717, 12.978], [5.35, 0.341, 11.815], [0.607, 7.782, 6.35], [5.037, 9.601, 14.516], [0.201, 0.11, 6.471], [8.684, 7.455, 10.728], [7.481, 5.412, 13.557], [1.138, 2.387, 10.248], [4.394, 0.572, 14.88], [2.228, 4.996, 16.278], [1.792, 2.91, 7.809], [9.182, 0.542, 6.16], [6.483, 5.896, 12.336], [7.425, 1.563, 9.814], [9.522, 5.233, 7.57], [6.676, 0.566, 10.89], [2.837, 0.921, 8.987], [10.381, 8.952, 8.906], [7.81, 1.194, 6.656], [5.103, 0.162, 6.693], [3.623, 8.076, 7.239], [9.553, 3.979, 9.854], [8.922, 1.634, 10.476], [5.194, 0.178, 8.3], [0.514, 9.245, 5.636], [6.644, 5.122, 7.243], [0.252, 3.848, 5.744], [9.777, 5.136, 5.982], [5.301, 5.816, 15.971], [2.345, 6.938, 11.508], [8.309, 4.967, 5.261], [9.056, 8.142, 15.147], [4.855, 8.089, 20.857], [4.856, 5.37, 20.673], [1.358, 6.625, 22.254], [1.357, 5.371, 20.673], [4.815, 1.978, 17.21], [8.662, 0.436, 18.515], [4.853, 1.369, 22.246], [6.36, 9.356, 15.424], [3.103, 0.076, 22.611], [-0.328, 1.563, 18.706], [6.604, 9.207, 21.143], [-0.395, 3.962, 21.16], [1.352, 2.844, 20.864], [2.816, 7.031, 15.859], [6.601, 2.517, 22.68], [8.352, 1.37, 22.248], [8.354, 2.848, 20.867], [10.22, 10.215, 16.253], [8.379, 10.138, 15.356], [6.951, 3.93, 18.837], [6.604, 7.771, 22.676], [1.348, 0.121, 20.659], [8.359, 5.376, 20.679], [8.351, 0.122, 20.66], [1.357, 8.092, 20.856], [7.295, 6.887, 18.598], [-0.398, 2.516, 22.682], [4.853, 0.119, 20.658], [2.974, 3.297, 18.996], [3.104, 3.959, 21.153], [10.12, 8.39, 17.218], [10.1, 4.959, 14.461], [3.347, 3.426, 17.042], [3.106, 7.773, 22.675], [1.582, 1.7, 18.986], [1.524, 4.325, 14.453], [6.707, 2.846, 17.158], [2.934, 0.203, 18.594], [4.576, 6.924, 16.994], [4.856, 6.623, 22.255], [2.639, 4.485, 12.791], [1.572, 8.307, 16.727], [8.954, 0.76, 13.776], [6.601, 0.075, 22.615], [3.108, 5.328, 22.628], [5.24, 4.396, 16.708], [8.065, 1.372, 16.448], [10.184, 2.871, 12.272], [3.106, 9.208, 21.139], [6.731, 6.554, 15.822], [1.906, 2.045, 17.008], [6.606, 5.328, 22.633], [6.834, 1.324, 18.702], [8.356, 8.094, 20.865], [10.009, 9.271, 18.992], [8.504, 5.18, 18.497], [4.855, 2.844, 20.861], [-0.387, 5.329, 22.636], [1.351, 1.369, 22.247], [10.032, 4.211, 19.107], [4.9, 0.619, 18.701], [6.45, 8.024, 17.38], [5.551, 9.327, 18.517], [-0.394, 9.21, 21.141], [-0.4, 0.075, 22.616], [8.358, 6.626, 22.261], [8.696, 6.178, 15.217], [6.604, 3.962, 21.158], [8.097, 9.284, 17.332], [3.102, 2.517, 22.676], [-0.39, 7.772, 22.675], [8.417, 3.152, 14.244], [4.302, 5.856, 14.729], [3.447, 2.915, 14.828], [9.542, 6.449, 17.088], [0.188, 1.302, 13.327], [8.56, 6.325, 9.59], [8.088, 4.279, 16.37], [6.173, 2.581, 14.796], [3.289, 6.139, 12.864], [2.038, 0.085, 15.744], [0.562, 2.442, 14.651]]}, "notes_on_the_results": {"known_limit": "Where our DFT code holds a lanthanide's 4f shell in the core, it uses pslibrary's PAW files with an added f projector. That projector was set by agreement with VASP, so a repeat in VASP isn't wholly independent. "}, "run_times": ["melt and quench of 2 cells with the learned potential PET-MAD, 64 runs (155 atoms): 2,982 to 7,378 s each on 4 vCPUs (AMD EPYC, Intel Xeon).", "r²SCAN relaxation in our DFT code, 128 runs (155 atoms): 131 to 1,157 s each on 16 vCPUs (AMD EPYC, Intel Xeon).", "HSE06 single point in our DFT code, 4 runs (155 atoms): 582 to 663 s each on 16 vCPUs (AMD EPYC)."]}